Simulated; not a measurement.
{"formula": "RuGa2", "space_group": "Fddd", "property": "self-trapping of a carrier as a small polaron", "of": {"carrier": "electron"}, "method": {"name": "r²SCAN supercell at one k-point, searched from several distortions in PBEsol, with the carrier's self-interaction avoided by taking its energy from an orbital of the distorted, neutral cell and its forces from a run with a twentieth of it", "program": "VASP 6.6.1, with our DFT code for the permittivities", "known_error": "In 34 cases in oxides and halides, of which only three were free holes, it agreed with measurement on whether a carrier traps itself."}, "notes": ["A starting distortion around a single atom was calculated for Ru, and for no other element.", "The remaining notes are on the crystal's structure and ground state.", "In an intermetallic compound, boride, carbide or silicide of a transition metal, the gap in r²SCAN can be too wide as well as too narrow."], "structure": {"origin_choice": 2, "cell": {"a": 4.726, "b": 8.186, "c": 8.682}, "sites": [["Ru", "8a", 0.125, 0.125, 0.125], ["Ga", "16f", 0.125, 0.4556, 0.125]], "relaxed_in": "r²SCAN", "starting_structure": "a calculated one from the Materials Project"}, "values": {"trapping_energy_eV": 0.0}, "ground_state": {"method": "r²SCAN", "program": "our DFT code", "energy_above_hull_meV_per_atom": 0, "magnetic_order": "none"}, "notes_on_the_results": {"notes": ["The supercell has 48 atoms, and its images lie 9.5 Å apart. In that cell, at one mean-value k-point, away from Γ, VASP relaxed two starting distortions with PBEsol, in which none bound the electron, and then the likeliest of them with r²SCAN. In r²SCAN, at that k-point, the undistorted cell's lowest empty orbital is 87% on Ru and 13% on Ga, counting only what lies within spheres about the atoms, which would miss much of it if it is s-like.", "No self-trapped electron was found. From the likeliest starting structure it spread too far to count as localised in both functionals, even when the forces that it exerts on the atoms were artificially increased. So the trapping energy is given as 0. A large polaron, wider than the cell, isn't ruled out."]}, "run_times": {"this_property": ["Our DFT code, r²SCAN single point (6 atoms, 5×5×5 k-mesh): 5 s on 4 vCPUs (AMD EPYC).", "Our DFT code, r²SCAN DFPT Γ-point phonons, permittivity and Born charges with their ground state (6 atoms, 256 k-points, 11×11×11 k-mesh for the density and further k-points of its own for the field's response): 62 s on 16 vCPUs (AMD EPYC)."]}}